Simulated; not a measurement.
{"formula": "CaLaFeVO6", "space_group": "P1", "property": "magnetic ground state among collinear orders", "method": {"name": "r²SCAN+U (U = 2.5 eV on Fe and 1 eV on V)", "program": "dft", "known_error": "On oxides and halides with a U in our tests, it told rightly whether a magnet has a net moment or is an antiferromagnet in 158 of 184, missed measured ordered moments by 0.3 μB on average, and gave an order to 10 of 11 that really have none. Its competing phases and elements may have used any of our builds. Put on one zero, their energies agreed within 0.13 meV per atom in nine of ten, but about one magnetic run in fifty ended in another state."}, "notes": ["The moments are spins alone, and a site's is that within a sphere whose radius is about 0.4 of its atom's shortest bond.", "A label such as Fe1 counts that element's sites, in the structure's order.", "In our tests on oxides, the gap in r²SCAN with a U missed measured ones by 0.5 eV on average, and was about as often too wide as too narrow."], "caution": "Some of these results are doubtful; see the notes after them.", "values": {"magnetic_order": "antiferromagnetic", "kind_of_order_is_decided_in_this_method": true, "net_moment_μB_per_formula_unit": 0.0, "site_moments_μB": {"Fe1": [3.93, -3.93], "Fe2": [3.93, -3.93], "Fe3": [3.92, -3.92], "V1": [0.77, -0.77], "V2": [0.75, -0.75], "V3": [0.76, -0.76], "O2": [0.04, -0.04], "O3": [0.04, -0.04], "O4": [0.09, -0.09], "O5": [0.08, -0.08], "O6": [0.08, -0.08], "O8": [0.04, -0.04], "O9": [0.05, -0.05], "O11": [0.08, -0.08], "O12": [0.08, -0.08], "O13": [0.1, -0.1], "O14": [0.03, -0.03], "O15": [0.05, -0.05], "O17": [0.08, -0.08], "O18": [0.08, -0.08]}, "list_of_orders": [{"order": "the ground state's order (spins opposed in none of the Fe2–V1 pairs at 3.79 Å, none of the Fe3–V2 pairs at 3.79 Å, all of the Fe1–Fe3 pairs at 3.89 Å, all of the Fe2–Fe3 pairs at 3.90 Å, all of the V1–V2 pairs at 3.90 Å, none of the V1–V3 pairs at 5.45 Å and all at 5.50 Å)", "energy_meV_per_magnetic_atom": -51}, {"order": "spins opposed in none of the Fe2–V1 pairs at 3.79 Å, all of the Fe3–V2 pairs at 3.79 Å, all of the Fe1–Fe3 pairs at 3.89 Å, all of the Fe2–Fe3 pairs at 3.90 Å, all of the V1–V2 pairs at 3.90 Å, all of the V1–V3 pairs at 5.45 Å and all at 5.50 Å", "energy_meV_per_magnetic_atom": -47}, {"order": "spins opposed in all of the Fe2–V1 pairs at 3.79 Å, all of the Fe3–V2 pairs at 3.79 Å, all of the Fe1–Fe3 pairs at 3.89 Å, all of the Fe2–Fe3 pairs at 3.90 Å, none of the V1–V2 pairs at 3.90 Å, none of the V1–V3 pairs at 5.45 Å and all at 5.50 Å", "energy_meV_per_magnetic_atom": -47}, {"order": "spins opposed in all of the Fe2–V1 pairs at 3.79 Å, all of the Fe3–V2 pairs at 3.79 Å, all of the Fe1–Fe3 pairs at 3.89 Å, all of the Fe2–Fe3 pairs at 3.90 Å, all of the V1–V2 pairs at 3.90 Å, none of the V1–V3 pairs at 5.45 Å and none at 5.50 Å", "energy_meV_per_magnetic_atom": -42}, {"order": "Fe opposed to V (spins opposed in all of the Fe2–V1 pairs at 3.79 Å, all of the Fe3–V2 pairs at 3.79 Å, none of the Fe1–Fe3 pairs at 3.89 Å, none of the Fe2–Fe3 pairs at 3.90 Å, none of the V1–V2 pairs at 3.90 Å, none of the V1–V3 pairs at 5.45 Å and none at 5.50 Å)", "energy_meV_per_magnetic_atom": -8.9}, {"order": "parallel spins", "energy_meV_per_magnetic_atom": 0}]}, "structure": {"cell": {"a": 5.442, "b": 5.438, "c": 12.292, "alpha": 102.56, "beta": 102.3, "gamma": 91.4}, "sites": [["Ca", "1a", 0, 0, 0], ["Ca", "1a", 0.3358, 0.3351, 0.6665], ["Ca", "1a", 0.6669, 0.6658, 0.3325], ["La", "1a", 0.1491, 0.1744, 0.3249], ["La", "1a", 0.4836, 0.5078, 0.991], ["La", "1a", 0.8187, 0.8437, 0.6579], ["Fe", "1a", 0.0733, 0.5882, 0.1599], ["Fe", "1a", 0.7407, 0.257, 0.4956], ["Fe", "1a", 0.9073, 0.4227, 0.8279], ["V", "1a", 0.2393, 0.7542, 0.4941], ["V", "1a", 0.4086, 0.9239, 0.8277], ["V", "1a", 0.572, 0.0874, 0.1616], ["O", "1a", 0.0316, 0.552, 0.9944], ["O", "1a", 0.06, 0.4907, 0.5235], ["O", "1a", 0.1198, 0.709, 0.8038], ["O", "1a", 0.1127, 0.632, 0.3301], ["O", "1a", 0.2028, 0.213, 0.8254], ["O", "1a", 0.282, 0.2916, 0.1594], ["O", "1a", 0.3649, 0.8875, 0.6623], ["O", "1a", 0.3918, 0.8215, 0.189], ["O", "1a", 0.4308, 0.0217, 0.4715], ["O", "1a", 0.4427, 0.9658, 0.9946], ["O", "1a", 0.5334, 0.5527, 0.4925], ["O", "1a", 0.6095, 0.6281, 0.8255], ["O", "1a", 0.6971, 0.2205, 0.326], ["O", "1a", 0.702, 0.1314, 0.8563], ["O", "1a", 0.7651, 0.3508, 0.1361], ["O", "1a", 0.7784, 0.2983, 0.6611], ["O", "1a", 0.8651, 0.8828, 0.1594], ["O", "1a", 0.9478, 0.9589, 0.4911]], "relaxed_in": "r²SCAN+U (U = 2.5 eV on Fe and 1 eV on V)", "starting_structure": "a calculated one from the Materials Project"}, "ground_state": {"method": "r²SCAN+U", "program": "dft", "energy_above_hull_meV_per_atom": 26}, "notes_on_the_results": {"notes": ["By their coarse meshes of k-points, the list's energies can be several meV off.", "The lowest calculated mixture of competing phases rests on the fitted energy of Fe, with which that metal's compounds are usually off by 0.1 eV for each of its atoms, and seldom by over 0.3. Alloys and other metal-rich compounds of Fe are left out in r²SCAN+U, and one of them might lower the mixture.", "Spins are parallel out to 3.81 Å, and opposed in all of the Fe1–Fe3 pairs at 3.88 Å and in all of the Fe2–Fe3 pairs at 3.89 Å. The spins form (1 −1 2) layers 1.1 Å apart, three up and three down. The pairs that O bridges at over 140° are Fe–O–V at 3.79 to 3.91 Å (152 to 161°), 3/7 opposed; Fe–O–Fe at 3.88 Å (161°), all opposed; and V–O–V at 3.90 Å (160 to 161°), all opposed.", "This is the lowest state found from 65 collinear starts. The list's distances and energies, per Fe or V atom, are from rougher runs with fewer k-points, on the structure relaxed from parallel spins. With the two compared states relaxed and with the full k-points, this state lies 53 meV per Fe or V atom below parallel spins. The list leaves out further states, from −47 up.", "The electrons with a U may settle in several states, and this is the lowest that a search found in this cell."]}}